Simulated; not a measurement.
{"formula": "Mo2SeS3", "space_group": "P3m1", "property": "phonon spectrum", "method": {"name": "harmonic phonons by finite displacements in r²SCAN+rVV10", "program": "The DFT code for the forces and phonopy 4.13 for the interpolation, with our own scripts for the force constants and sums", "known_error": "In our tests of r²SCAN on insulators without moments, the highest optical frequency at Γ, without any longitudinal shift, was typically 1.3% from the measured one (91 crystals) and the entropy at 298 K 1.2% (62), with nine in ten within about 6 and 4%, but one soft polar mode was 30% too low."}, "notes": ["The force constants are from frozen waves at 8 distinct wavevectors, on a superlattice that is at least 11 Å across.", "The LO–TO splitting is from Born charges and ε∞ found by perturbation theory with r²SCAN.", "The sums over the modes are given whether or not the crystal survives to each temperature, and leave out anharmonicity and thermal expansion.", "An instability between the calculated wavevectors could be missed, as could a weak one to a uniform strain.", "The Debye temperature is that of a Debye spectrum with the same mean frequency, and can lie far from the usual one, which rests on the sound waves.", "The dispersion's lines are in the reciprocal axes of the conventional cell, and run from Γ up to the wave that doubles the primitive cell. A point with * is interpolated, which is least sure for the lowest branches, and can make a real mode imaginary. At ζ = 0 the longitudinal modes have their shift for that direction."], "caution": "Some of these results are doubtful; see the notes after them.", "values": {"has_imaginary_modes": false, "highest_frequency_cm-1": 467, "optical_frequencies_at_gamma_cm-1": [29, 29, 52, 210, 210, 282, 282, 296, 357, 357, 378, 378, 411, 447, 466], "frequencies_at_zone_boundary_cm-1": {"A": [19, 19, 22, 22, 34, 39, 210, 210, 282, 282, 296, 357, 357, 378, 378, 411, 447, 467], "M": [130, 155, 156, 175, 189, 233, 237, 251, 287, 303, 329, 347, 354, 358, 362, 381, 388, 405], "L": [130, 156, 156, 175, 189, 233, 237, 251, 287, 303, 329, 347, 355, 358, 362, 381, 388, 405]}, "dispersion_cm-1": {"(ζ, 0, 0)": {"ζ = 0": [0, 0, 0, 29, 29, 52, 210, 210, 282, 282, 296, 357, 358, 378, 379, 411, 447, 466], "ζ = 1/8*": [36, 55, 59, 69, 87, 98, 214, 224, 285, 290, 297, 357, 361, 371, 376, 411, 436, 452], "ζ = 1/4*": [85, 97, 102, 117, 152, 174, 224, 246, 281, 293, 322, 354, 357, 365, 370, 409, 412, 419], "ζ = 3/8*": [124, 132, 147, 151, 184, 220, 234, 252, 284, 300, 334, 349, 352, 362, 364, 388, 391, 407], "ζ = 1/2": [130, 155, 156, 175, 189, 233, 237, 251, 287, 303, 329, 347, 354, 358, 362, 381, 388, 405]}, "(ζ, ζ, 0)": {"ζ = 0": [0, 0, 0, 29, 29, 52, 210, 210, 282, 282, 296, 357, 358, 378, 379, 411, 447, 466], "ζ = 1/6": [98, 113, 121, 139, 159, 186, 232, 249, 278, 300, 327, 351, 355, 365, 371, 401, 406, 408], "ζ = 1/4*": [141, 161, 167, 170, 182, 216, 244, 264, 273, 317, 332, 344, 358, 363, 367, 372, 374, 398], "ζ = 1/3": [154, 162, 185, 185, 187, 235, 241, 262, 281, 317, 335, 338, 357, 361, 362, 365, 371, 392], "ζ = 1/2": [130, 155, 156, 175, 189, 233, 237, 251, 287, 303, 329, 347, 354, 358, 362, 381, 388, 405]}, "(0, 0, ζ)": {"ζ = 0": [0, 0, 0, 29, 29, 52, 210, 210, 282, 282, 296, 357, 357, 378, 378, 411, 447, 467], "ζ = 1/8*": [6, 6, 10, 29, 29, 51, 210, 210, 282, 282, 296, 357, 357, 378, 378, 411, 447, 467], "ζ = 1/4*": [11, 11, 19, 27, 27, 48, 210, 210, 282, 282, 296, 357, 357, 378, 378, 411, 447, 467], "ζ = 3/8*": [16, 16, 24, 24, 28, 43, 210, 210, 282, 282, 296, 357, 357, 378, 378, 411, 447, 467], "ζ = 1/2": [19, 19, 22, 22, 34, 39, 210, 210, 282, 282, 296, 357, 357, 378, 378, 411, 447, 467]}}, "density_of_states": {"bin_width_cm-1": 25, "percent_of_modes": [0, 1, 2, 3, 4, 7, 8, 5, 4, 7, 4, 8, 4, 7, 20, 7, 6, 1, 0]}, "mean_frequency_cm-1": 272, "mean_frequency_by_element_cm-1": {"Mo": 243, "Se": 196, "S": 317}, "debye_temperature_of_the_mean_frequency_K": 522, "widest_gap_cm-1": 7, "branch_groups": [{"branches": 8, "range_cm-1": [0, 266], "kinetic_energy_percent": {"Mo": 45, "Se": 31, "S": 23}}, {"branches": 10, "range_cm-1": [273, 467], "kinetic_energy_percent": {"S": 71, "Mo": 24}}], "zero_point_energy_meV_per_atom": 50.6, "vibrational_free_energy_meV_per_atom": {"50 K": 50, "100 K": 49, "200 K": 38, "298 K": 19, "600 K": -79, "1000 K": -267}, "vibrational_entropy_J_per_K_mol_atoms": {"50 K": 1.3, "100 K": 5.2, "200 K": 14.7, "298 K": 22.7, "600 K": 38.7, "1000 K": 51.1}, "isochoric_heat_capacity_J_per_K_mol_atoms": {"50 K": 2.9, "100 K": 9.3, "200 K": 18.0, "298 K": 21.3, "600 K": 24.0, "1000 K": 24.6}, "isochoric_specific_heat_at_298_K_J_per_g_K": 0.349, "mean_on_site_force_constant_N_per_m": {"Mo": 401, "Se": 202, "S": 204}, "rms_displacement_along_one_axis_at_298_K_Å": {"Mo": 0.065, "Se": 0.073, "S": 0.075}, "rms_displacement_along_one_axis_at_0_K_Å": {"Mo": 0.031, "Se": 0.037, "S": 0.045}, "rms_displacement_by_axis_at_298_K_Å": {"Mo": {"c": 0.076, "perpendicular to c": 0.058}, "Se": {"c": 0.08, "perpendicular to c": 0.07}, "S": {"c": 0.08, "perpendicular to c": 0.073}}}, "structure": {"cell": {"a": 3.205, "c": 12.595}, "sites": [["Mo", "1a", 0, 0, 0], ["Mo", "1b", "1/3", "2/3", 0.4899], ["Se", "1a", 0, 0, 0.6252], ["S", "1a", 0, 0, 0.3682], ["S", "1b", "1/3", "2/3", 0.1228], ["S", "1b", "1/3", "2/3", 0.8773]], "relaxed_in": "r²SCAN+rVV10", "starting_structure": "a calculated one from the Materials Project"}, "ground_state": {"method": "r²SCAN+rVV10", "program": "dft", "energy_above_hull_meV_per_atom": 7, "magnetic_order": "none"}, "notes_on_the_results": {"notes": ["The optical frequencies at Γ are without the shift of the longitudinal modes, which takes none above the highest.", "The zone's boundary is listed only where a wave doubles the cell. The softest mode there has 47% of its kinetic energy on Mo, 38% on Se and 16% on S, and moves the atoms mostly perpendicular to c.", "The displacements are rough, since they rest on long waves that slide layers, chains or molecules past one another.", "The remaining notes are on the crystal's structure and ground state.", "An estimate puts this formula's other structure higher. It rests on a stored DFT result in the DFT code's r²SCAN, shifted by a fit to the scale of the DFT code's r²SCAN+rVV10. Only the shift depends on a structure that a learned potential relaxed.", "At its size, the gap in r²SCAN+rVV10 is typically 20 to 40% too narrow, by our tests, and can be under half the real one."]}, "run_times": {"this_property": ["r²SCAN+rVV10 single point, 70 runs: from 12 s (6 atoms, 648 k-points) to 90 s (36 atoms, 108 k-points) on 16 vCPUs, summing to 49 min.", "r²SCAN DFPT permittivity and Born charges with their ground state (6 atoms, 225 k-points, further k-points of its own for the field's response): 22 s on 4 vCPUs (AMD EPYC 9R45).", "phonopy, phonon spectrum and thermal properties from given force constants (6 atoms): 4 s on 4 vCPUs (AMD EPYC).", "phonopy, phonon density of states from given force constants (6 atoms): 3 s on 4 vCPUs (AMD EPYC).", "phonopy, phonon dispersion from given force constants (6 atoms): 3 s on 4 vCPUs (AMD EPYC).", "Together these used 13 vCPU-hours."]}}